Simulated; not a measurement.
{"material": "amorphous La₅₈Zr₄₂ oxide", "nominal_atomic_percent": {"La": 21.4, "O": 63.1, "Zr": 15.5}, "how_its_cells_were_made": "The learned potential PET-MAD-S 1.6 cooled 6 melts of about 102 atoms (starting temperature 4000 to 4500 K) at 87 to 99 K/ps, with its pressure corrected to DFT's, to 45% of their starting temperature, and then to 300 K in a few ps. VASP, in r²SCAN+rVV10 without spin, then relaxed each glass's atoms and volume at 0 K. Springs kept the hot anions from pairing. So fast a quench leaves more disorder than a real glass has, and the composition may really crystallise or unmix.", "cell": "Number 4 of 6. One cell's values scatter about the glass's.", "atoms_in_the_cell": {"La": 22, "O": 65, "Zr": 16}, "structure": {"method": "A learned potential's quench, last relaxed in r²SCAN+rVV10 by our DFT code.", "cubic_cell_side_angstrom": 11.558, "positions_angstrom": {"La": [[5.66, 6.83, 4.11], [2.33, 9.09, 5.72], [8.42, 6.27, 10.23], [0.11, 8.19, 8.61], [2.18, 1.3, 4.16], [5.34, 6.35, 7.58], [10.01, 5.29, 7.23], [10.99, 3.26, 2.1], [5.71, 10.46, 5.63], [9.01, 8.44, 5.84], [8.63, 0.59, 3.64], [7.94, 1.94, 7.98], [3.16, 3.94, 1.46], [5.16, 6.75, 0.1], [7.7, 3.06, 0.14], [6.83, 9.58, 8.76], [10.3, 11.25, 10.61], [11.33, 6.49, 0.55], [10.9, 3.34, 9.98], [8.15, 4.16, 4.16], [4.89, 3.27, 5.72], [11.34, 10.01, 2.92]], "O": [[9.81, 1.03, 6.82], [3.44, 2.15, 11.3], [1.69, 11.1, 7.59], [0.73, 10.94, 0.69], [10.51, 10.37, 8.43], [3.73, 5.55, 5.86], [3.52, 8.81, 1.16], [6.82, 5.18, 11.4], [9.44, 6.19, 5.13], [5.36, 3.92, 8.0], [4.31, 0.69, 4.91], [8.7, 2.61, 2.29], [1.21, 4.19, 11.45], [6.17, 10.72, 0.65], [9.02, 1.6, 9.95], [6.76, 2.13, 4.4], [0.1, 5.88, 9.57], [11.34, 4.12, 4.55], [1.66, 2.15, 1.97], [0.89, 1.37, 9.64], [7.65, 8.29, 3.97], [9.87, 10.53, 4.99], [4.06, 2.93, 3.41], [5.18, 10.84, 9.72], [11.48, 8.73, 10.82], [4.16, 9.67, 7.28], [3.61, 1.33, 8.48], [1.24, 5.64, 2.42], [6.28, 8.33, 1.6], [2.29, 9.05, 9.51], [8.75, 4.33, 8.98], [7.22, 5.76, 2.82], [9.2, 10.73, 1.73], [0.14, 3.4, 7.45], [4.15, 6.1, 2.25], [6.36, 11.03, 3.37], [10.13, 5.56, 2.62], [4.29, 8.9, 3.95], [4.01, 4.78, 10.71], [9.33, 7.37, 8.11], [2.81, 6.31, 8.29], [7.09, 11.35, 7.21], [1.69, 7.45, 4.21], [6.54, 8.2, 6.63], [4.04, 0.11, 1.94], [0.74, 1.17, 6.09], [0.58, 6.09, 6.28], [2.38, 3.74, 8.75], [6.24, 7.36, 9.59], [5.89, 1.95, 1.24], [2.27, 6.88, 11.53], [11.12, 1.77, 0.26], [9.79, 4.6, 0.05], [0.94, 8.4, 1.67], [2.59, 3.01, 6.18], [8.98, 3.37, 6.2], [8.35, 9.79, 10.56], [10.78, 1.54, 3.88], [6.39, 5.12, 5.52], [0.07, 9.0, 6.39], [8.97, 7.71, 0.87], [2.93, 11.18, 10.95], [10.48, 7.96, 3.62], [1.5, 10.64, 4.3], [5.94, 1.97, 10.14]], "Zr": [[2.12, 5.47, 10.07], [2.5, 7.3, 2.4], [4.34, 3.06, 9.5], [1.74, 1.81, 7.81], [8.74, 7.07, 2.77], [7.84, 9.56, 0.86], [10.8, 2.51, 5.73], [11.51, 6.19, 4.2], [3.31, 10.69, 8.81], [2.12, 4.95, 6.88], [4.94, 9.83, 2.22], [1.56, 1.19, 0.12], [1.83, 9.31, 11.48], [4.91, 0.55, 11.38], [5.35, 1.37, 3.08], [11.15, 11.01, 6.65]]}}, "density": {"method": "The volume that VASP's r²SCAN+rVV10 gave after the learned potential's quench.", "known_error": "It was 4% from the measured density (root mean square) in 45 oxide glasses and dense films.", "g_per_cm3": 5.98}, "thermal_conductivity": {"method": "Calculated by the harmonic theory of Allen and Feldman, in r²SCAN+rVV10 without spin, by our plane-wave PAW DFT code. That relaxed the cell's atoms again at its volume, to 0.003 eV/Å, and found its force constants by perturbation theory, at 500 eV and Γ. They were interpolated to 4×4×4 wavevectors, with the long-ranged forces of the Born charges. A mode's diffusivity sums its couplings to the others by the heat flux, and we gave that sum's delta function a Gaussian's standard deviation of 0.91 meV, which is four spacings of the lower half of the modes. The modes have Bose–Einstein statistics, and the structure is frozen at every temperature. Anharmonicity, the long free paths of sound waves, any electrons' heat and a film's interfaces are left out.", "known_error": "It usually reads low, and it failed its check on films. For about 55 bulk oxide glasses at room temperature, it gave a median 0.8 of the measured value, and 0.65 to 1.1 for eight in ten. About a quarter of those were measured as diffusivities, which we multiplied by our own heat capacities. For 19 oxide and nitride films the median was 0.8 too, but that range was 0.5 to 1.6, and it predicted the changes between one laboratory's films no better than assuming none. In–Zn and In–Ga–Zn oxides read 0.45 to 0.75, and no oxide of Hf or Zr could be checked. Other temperatures are nearly unchecked, and the cold values can be much lower still, as Si₃N₄'s was at 100 K.", "cautions": ["Some of these results are doubtful; see the notes after them."], "at_300_k_w_per_m_k": 0.786, "along_x_y_and_z_at_300_k_w_per_m_k": [0.749, 0.781, 0.828], "by_temperature_w_per_m_k": {"100 K": 0.427, "150 K": 0.575, "200 K": 0.675, "250 K": 0.741, "300 K": 0.786, "400 K": 0.839, "500 K": 0.867, "600 K": 0.883}, "notes_on_the_results": {"cautions": ["In this cell, some interpolated modes away from Γ are imaginary, and are left out."]}}, "dielectric_response": {"method": "Perturbation theory in r²SCAN+rVV10 by our DFT code, on a shifted 2×2×2 mesh, with the ions' part from the harmonic modes at Γ. One soft mode can dominate that part in a cell.", "known_error": "These weren't themselves checked against measurements. In 356 oxide cells both constants were a median 2% above those of a method in VASP, whose static constant erred by about 25% against measured oxides. That one was 1.6 to 1.8 times too high for five of nine films with much La or Zr, and only 0.4 to 0.6 of the four highest measured constants, those of Nb₂O₅, SrTa₂O₆, LaLuO₃ and a bismuth borate.", "electronic_dielectric_constant": 4.39, "static_dielectric_constant": 25.9, "mean_born_charges_e": {"La": 4.17, "O": -2.6, "Zr": 4.84}}, "run_times": ["r²SCAN+rVV10 relaxation, perturbation theory with a field and Allen–Feldman sums in our DFT code (103 atoms): 520 s on 16 vCPUs (AMD EPYC)."]}